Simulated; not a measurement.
{"material": "amorphous SiO₂/largely crystalline HfO₂ with an oxide layer of 50% P and 50% V, at 10.9×10¹⁴ cations/cm²", "family": "thinner and thicker dipole layers between amorphous silica and largely crystalline hafnia", "design": {"dopant": "P", "codopant": "V", "share": 50, "cations": 12}, "added_cations_1e14_per_cm2": {"P": 5.44, "V": 5.44}, "method": "Learned potentials made this structure. NEP89 quenched the two films, and PET-MAD relaxed them, and then, with every mass set to 25 u, melted the middle of the stack at 5000 K, held it at 3200 K for 4.5 ps, cooled it to 1400 K in 9 ps and then to 100 K, and relaxed it. r²SCAN at 500 eV (PAW, Γ point, dipole correction) then relaxed it for up to 12 steps, towards 0.12 eV/Å. Atoms tagged 0 stayed where the potentials put them, and those tagged 2 moved as one body. The undoped stacks' and crystalline oxides' values were calculated beforehand in the DFT code, with the same PAW files. A threshold shift is the vacuum step of a blank, which is the same stack with a layer of HfO₂, less this stack's. In trials with P alone, at eight cations a cell, no chain of bonds joined the silica to the hafnia in 3 of 16 cells. The shift of such a cell is that of two separate faces with the oxide between them, and not of a bonded gate stack. The blank's layer has as many cations as this one. What HSE06 adds to the blank is taken from a blank with eight. No cell was tested for whether bonds still join the silica to the hafnia.", "check_against_measurements": "At this dose the method failed its check. With La, Al and Y, mean shifts from the blank were 0.37 V off, where predicting no shift gives 0.29, though the three came out in the measured order. From the stack with no layer, which wasn't the check's zero, they were 0.20 V off. The measured values were interpolated or scaled from other doses, and the other elements and quantities are unchecked at this one. No measured shift was compared for P. No measured shift was compared for V.", "limits": "There is no silicon channel, gate metal or fixed charge, and the layer was put at the interface by hand. The potentials have no explicit long-range electrostatics. PET-MAD's energies favour large dipoles more than r²SCAN's do, so it probably exaggerates differences between layers. The slab's free faces can set its gap. The melt's height is fixed by an assumed volume for each oxide, which the added thickness mostly repeats.", "note": "This is one small glass. Its step scatters from glass to glass by 0.6 to 1.2 V, depending on the layer, so only the mean of many is a prediction. A state's shares are as the DFT code divides it among the atoms, and another division would give other shares.", "zero_of_the_shifts": "The blank only adds HfO₂ to HfO₂, which should shift nothing, yet its vacuum step lies 0.41 ± 0.05 V from that of the stack with no layer, for an unknown cause. So the zero of these shifts is unsure by about that much, and those from the blank were mostly more negative than the measured ones.", "r2SCAN": {"vacuum_step_hafnia_less_silica_eV": -1.583, "slab_gap_eV": 2.176, "highest_filled_state_shares": {"O": 0.95, "Si": 0.01, "Hf": 0.0, "V": 0.05, "P": 0.0}, "lowest_empty_state_shares": {"O": 0.25, "Si": 0.01, "Hf": 0.0, "V": 0.72, "P": 0.02}, "threshold_shift_V": 0.145, "largest_force_left_eV_per_angstrom": 0.099, "dopants": {"P": {"effective_coordination_number": 3.8, "oxygen_bond_angstrom": 1.535, "share_of_its_oxygens_on_Si": 0.19, "share_of_its_oxygens_on_Hf": 0.29}, "V": {"effective_coordination_number": 3.69, "oxygen_bond_angstrom": 1.718, "share_of_its_oxygens_on_Si": 0.17, "share_of_its_oxygens_on_Hf": 0.26}}, "Si_O_Si_bridges": 44, "oxygens_on_one_Si": 8, "O_O_bonds": 0}, "structure_from_the_learned_potentials": {"cell_angstrom": [10.5, 10.5, 32.0], "elements": "O Si Si O O Si Si O O Si O O O O O O Si Si O O O O O Si O O O O O Si O O Si Si Si O O O O O Si O Si O O Si O Si O O O O O O Si Si Si O Si O Si O O O O O Si Si Si O O O O O Hf O O O O O Hf O Hf O Hf O O O O Hf O O O O O Hf O Hf Hf O Hf O O Hf Hf O O O O Hf O O Hf O O Hf Hf O Hf Hf O Hf Hf O O O Hf O O O O Hf O Hf O O Hf Hf O O O O O O O O O O O V V O P O O O O O V P P O O O V V O O O O O O P O O P O P O O O O O V O O", "tags": "100010010110110111110011000011111010011100101100100110011100101100100111222212212121221211222221122221211212112212211212111111212112211222111111111111111111111111111111111111111111111111", "positions_angstrom": [[0.644, 2.444, 10.551], [0.858, 0.258, 6.596], [0.683, 7.931, 6.248], [0.767, 7.976, 7.878], [5.911, 0.204, 12.07], [5.648, 7.048, 6.503], [1.409, 3.101, 6.661], [6.537, 4.714, 14.058], [6.904, 7.275, 5.45], [6.588, 5.546, 15.456], [3.015, 7.739, 12.145], [8.52, 2.298, 8.124], [5.416, 3.582, 11.665], [3.331, 2.298, 10.341], [2.857, 6.079, 7.968], [3.429, 10.441, 12.021], [6.012, 4.855, 12.5], [4.831, 2.968, 10.236], [1.534, 9.294, 13.35], [1.759, 9.103, 10.375], [10.346, 3.455, 6.403], [1.143, 9.414, 5.714], [4.828, 5.937, 12.628], [9.214, 8.766, 10.879], [4.306, 6.373, 5.847], [8.108, 4.556, 6.902], [7.948, 8.412, 7.535], [8.141, 2.042, 5.65], [7.783, 9.365, 11.007], [7.488, 2.497, 9.41], [9.662, 4.602, 11.048], [2.119, 4.669, 10.068], [0.1, 8.614, 13.395], [8.178, 8.204, 5.914], [6.209, 9.531, 11.001], [1.36, 10.481, 8.119], [1.685, 6.778, 5.72], [1.37, 2.48, 14.728], [5.983, 9.631, 9.396], [5.559, 8.156, 11.504], [8.206, 0.493, 6.204], [6.148, 6.028, 7.651], [9.829, 3.014, 11.273], [6.993, 0.261, 7.299], [1.834, 4.047, 12.73], [2.422, 9.229, 11.911], [1.627, 2.932, 8.248], [8.802, 3.104, 6.727], [9.873, 9.291, 9.523], [5.395, 8.51, 7.232], [6.852, 3.969, 9.153], [8.459, 2.318, 10.729], [4.106, 6.532, 10.136], [9.749, 0.4, 6.718], [2.838, 5.842, 6.374], [1.965, 3.056, 9.835], [8.597, 5.786, 10.788], [7.273, 5.469, 11.659], [6.639, 9.308, 7.967], [1.596, 1.596, 6.028], [4.37, 7.097, 11.615], [2.412, 4.269, 6.088], [9.282, 7.179, 11.182], [5.992, 1.876, 9.734], [9.667, 7.594, 5.725], [8.064, 9.692, 5.209], [3.38, 5.37, 9.322], [0.899, 9.18, 8.969], [7.376, 5.182, 8.219], [8.341, 6.011, 9.199], [10.113, 2.766, 12.912], [4.447, 4.154, 9.145], [4.541, 6.544, 24.979], [4.211, 8.293, 26.79], [3.062, 10.044, 26.364], [7.02, 4.794, 26.744], [8.311, 4.638, 19.664], [9.464, 8.297, 26.787], [7.062, 10.047, 24.785], [5.312, 6.499, 21.35], [0.398, 1.294, 25.258], [0.608, 8.34, 23.075], [5.655, 4.793, 25.266], [5.891, 3.164, 21.094], [3.065, 3.043, 26.362], [1.767, 4.799, 26.74], [8.204, 5.095, 22.316], [7.068, 6.538, 24.783], [6.193, 1.338, 23.065], [7.163, 9.867, 22.687], [4.538, 3.044, 24.971], [4.537, 10.046, 24.98], [9.79, 6.547, 24.974], [1.766, 1.294, 26.73], [9.463, 4.799, 26.791], [2.13, 9.96, 22.634], [3.29, 1.302, 23.008], [8.318, 6.544, 26.367], [5.653, 1.296, 25.269], [9.461, 1.29, 26.786], [8.317, 3.045, 26.372], [3.504, 10.16, 21.179], [1.813, 3.048, 24.778], [2.186, 3.084, 22.709], [4.43, 4.666, 20.681], [7.068, 3.044, 24.786], [6.24, 8.361, 19.504], [9.789, 3.048, 24.982], [0.723, 1.323, 23.08], [10.143, 1.21, 21.353], [9.783, 10.044, 24.969], [7.022, 8.294, 26.736], [9.796, 4.596, 21.149], [1.813, 10.041, 24.777], [1.817, 6.543, 24.778], [7.115, 3.254, 22.647], [6.826, 6.526, 22.672], [4.207, 1.298, 26.79], [4.683, 8.494, 21.017], [3.065, 6.543, 26.365], [3.162, 4.917, 22.598], [4.653, 1.336, 21.427], [1.813, 6.434, 22.565], [5.793, 5.367, 19.139], [0.606, 4.64, 23.053], [8.81, 9.075, 19.561], [0.404, 4.798, 25.263], [3.071, 8.045, 22.381], [1.77, 8.296, 26.735], [5.806, 8.356, 23.134], [8.174, 7.981, 22.135], [8.316, 10.043, 26.366], [7.019, 1.298, 26.745], [9.979, 8.434, 21.173], [5.972, 10.16, 21.167], [4.21, 4.79, 26.785], [0.402, 8.298, 25.259], [5.651, 8.295, 25.266], [8.893, 2.732, 21.85], [0.906, 2.996, 21.015], [5.87, 4.759, 23.237], [8.917, 10.332, 21.973], [3.57, 8.053, 19.388], [6.816, 10.061, 17.59], [5.943, 0.696, 14.847], [7.211, 4.748, 16.703], [5.133, 6.164, 15.886], [10.104, 6.636, 15.82], [9.437, 8.672, 14.553], [3.433, 6.566, 16.279], [6.567, 0.985, 16.424], [7.689, 6.88, 15.174], [3.027, 2.447, 15.192], [4.031, 3.838, 18.766], [0.811, 10.015, 21.082], [1.974, 2.376, 18.646], [7.983, 1.664, 16.246], [2.614, 5.991, 20.376], [4.715, 0.191, 13.43], [0.773, 2.878, 19.34], [0.572, 6.077, 14.699], [4.367, 1.26, 19.3], [8.754, 8.554, 16.85], [10.162, 1.803, 19.374], [3.962, 2.309, 18.084], [7.509, 8.731, 18.525], [1.045, 7.726, 19.353], [2.698, 6.296, 17.898], [9.957, 9.361, 12.163], [4.554, 9.248, 14.026], [3.425, 2.946, 21.123], [0.342, 6.936, 13.446], [0.855, 3.431, 13.614], [0.072, 4.631, 14.477], [1.991, 6.13, 15.156], [2.392, 7.084, 19.262], [3.021, 1.657, 16.502], [8.896, 7.716, 15.659], [5.506, 2.199, 17.188], [0.274, 4.296, 19.158], [3.419, 8.112, 16.206], [3.616, 1.611, 14.055], [7.792, 6.874, 18.248], [7.297, 5.288, 18.471], [3.481, 3.85, 15.329], [0.045, 6.468, 21.355]]}, "structure_after_r2SCAN": {"cell_angstrom": [10.5, 10.5, 32.0], "elements": "O Si Si O O Si Si O O Si O O O O O O Si Si O O O O O Si O O O O O Si O O Si Si Si O O O O O Si O Si O O Si O Si O O O O O O Si Si Si O Si O Si O O O O O Si Si Si O O O O O Hf O O O O O Hf O Hf O Hf O O O O Hf O O O O O Hf O Hf Hf O Hf O O Hf Hf O O O O Hf O O Hf O O Hf Hf O Hf Hf O Hf Hf O O O Hf O O O O Hf O Hf O O Hf Hf O O O O O O O O O O O V V O P O O O O O V P P O O O V V O O O O O O P O O P O P O O O O O V O O", "tags": "100010010110110111110011000011111010011100101100100110011100101100100111222212212121221211222221122221211212112212211212111111212112211222111111111111111111111111111111111111111111111111", "positions_angstrom": [[0.61, 2.503, 10.511], [0.858, 0.258, 6.596], [0.683, 7.931, 6.248], [0.767, 7.976, 7.878], [5.619, 0.143, 11.95], [5.648, 7.048, 6.503], [1.409, 3.101, 6.661], [6.51, 4.355, 13.892], [6.904, 7.275, 5.45], [6.563, 5.183, 15.285], [3.246, 7.794, 11.971], [8.52, 2.298, 8.124], [5.352, 3.496, 11.519], [3.307, 2.221, 10.265], [2.857, 6.079, 7.968], [3.064, 10.538, 12.198], [5.987, 4.707, 12.385], [4.8, 2.879, 10.097], [1.514, 8.828, 13.36], [1.738, 9.034, 10.371], [10.346, 3.455, 6.403], [1.143, 9.414, 5.714], [4.874, 5.86, 12.593], [9.158, 8.885, 10.866], [4.306, 6.373, 5.847], [8.108, 4.556, 6.902], [7.948, 8.412, 7.535], [8.141, 2.042, 5.65], [7.839, 9.717, 11.115], [7.473, 2.494, 9.379], [9.665, 4.671, 11.074], [2.208, 4.658, 10.087], [0.008, 8.342, 13.268], [8.178, 8.204, 5.914], [6.259, 9.505, 11.02], [1.36, 10.481, 8.119], [1.685, 6.778, 5.72], [1.328, 2.275, 14.576], [6.039, 9.533, 9.422], [5.842, 8.024, 11.502], [8.206, 0.493, 6.204], [6.148, 6.028, 7.651], [9.792, 3.061, 11.227], [6.993, 0.261, 7.299], [1.753, 3.985, 12.708], [2.363, 9.135, 11.926], [1.627, 2.932, 8.248], [8.802, 3.104, 6.727], [9.852, 9.318, 9.498], [5.395, 8.51, 7.232], [6.852, 3.969, 9.153], [8.42, 2.37, 10.708], [4.32, 6.41, 10.074], [9.749, 0.4, 6.718], [2.838, 5.842, 6.374], [1.967, 3.058, 9.821], [8.552, 5.812, 10.774], [7.233, 5.372, 11.578], [6.639, 9.308, 7.967], [1.596, 1.596, 6.028], [4.564, 7.04, 11.539], [2.412, 4.269, 6.088], [9.013, 7.297, 11.187], [5.99, 1.819, 9.61], [9.667, 7.594, 5.725], [8.064, 9.692, 5.209], [3.45, 5.325, 9.273], [0.899, 9.18, 8.969], [7.376, 5.182, 8.219], [8.368, 6.0, 9.174], [10.035, 2.686, 12.841], [4.418, 4.043, 8.981], [4.345, 6.096, 24.675], [4.015, 7.845, 26.486], [2.866, 9.596, 26.06], [6.823, 4.346, 26.44], [8.202, 4.25, 19.412], [9.268, 7.849, 26.483], [6.866, 9.599, 24.48], [5.116, 6.101, 21.069], [0.202, 0.846, 24.954], [0.404, 7.909, 22.774], [5.459, 4.345, 24.962], [5.747, 2.701, 20.796], [2.869, 2.595, 26.058], [1.571, 4.351, 26.436], [8.02, 4.642, 22.033], [6.872, 6.09, 24.478], [5.998, 0.892, 22.776], [6.973, 9.422, 22.388], [4.342, 2.596, 24.667], [4.341, 9.598, 24.676], [9.593, 6.099, 24.67], [1.57, 0.846, 26.426], [9.267, 4.351, 26.486], [1.928, 9.528, 22.328], [3.101, 0.842, 22.738], [8.122, 6.096, 26.063], [5.457, 0.848, 24.965], [9.265, 0.842, 26.482], [8.12, 2.597, 26.068], [3.312, 9.736, 20.878], [1.617, 2.6, 24.474], [1.998, 2.628, 22.424], [4.308, 4.234, 20.493], [6.872, 2.596, 24.482], [5.961, 7.995, 19.134], [9.593, 2.6, 24.678], [0.528, 0.871, 22.765], [9.944, 0.747, 21.032], [9.586, 9.596, 24.665], [6.826, 7.846, 26.432], [9.646, 4.144, 20.888], [1.617, 9.593, 24.473], [1.621, 6.095, 24.474], [6.952, 2.809, 22.349], [6.644, 6.086, 22.373], [4.011, 0.85, 26.486], [4.486, 8.073, 20.693], [2.869, 6.095, 26.061], [2.968, 4.48, 22.351], [4.478, 0.891, 21.167], [1.641, 6.0, 22.266], [5.682, 4.935, 18.901], [0.421, 4.183, 22.756], [8.562, 8.762, 19.349], [0.208, 4.35, 24.959], [2.872, 7.624, 22.094], [1.574, 7.848, 26.43], [5.624, 7.914, 22.842], [7.965, 7.537, 21.807], [8.12, 9.595, 26.062], [6.823, 0.85, 26.441], [9.787, 7.984, 20.889], [5.797, 9.725, 20.869], [4.013, 4.342, 26.481], [0.206, 7.85, 24.955], [5.455, 7.847, 24.962], [8.721, 2.28, 21.553], [0.744, 2.512, 20.724], [5.661, 4.31, 22.902], [8.763, 9.886, 21.777], [3.318, 7.604, 19.114], [6.665, 9.851, 17.41], [5.868, 0.597, 14.708], [7.266, 4.408, 16.496], [5.104, 5.695, 15.751], [9.989, 6.468, 15.692], [9.258, 8.412, 14.34], [3.377, 6.058, 16.116], [6.508, 0.816, 16.299], [7.584, 6.551, 14.93], [2.925, 2.413, 15.088], [3.831, 3.488, 18.598], [0.621, 9.563, 20.762], [1.832, 1.938, 18.38], [7.946, 1.449, 16.147], [2.413, 5.549, 20.146], [4.544, 0.195, 13.391], [0.616, 2.433, 19.052], [0.463, 5.896, 14.582], [4.23, 0.862, 19.032], [8.465, 8.297, 16.606], [10.002, 1.362, 19.057], [3.839, 1.983, 17.888], [7.298, 8.435, 18.267], [0.812, 7.225, 19.057], [2.497, 5.781, 17.666], [10.058, 9.333, 12.11], [4.366, 9.254, 13.987], [3.276, 2.516, 20.893], [0.118, 6.642, 13.276], [0.78, 3.307, 13.55], [0.018, 4.417, 14.505], [1.877, 6.122, 14.951], [2.17, 6.601, 18.998], [2.998, 1.423, 16.247], [8.726, 7.448, 15.444], [5.439, 2.019, 17.064], [0.138, 3.856, 18.885], [3.515, 7.603, 16.193], [3.729, 1.886, 13.914], [7.67, 6.554, 18.08], [7.2, 4.948, 18.249], [3.134, 3.836, 15.488], [-0.155, 6.027, 21.098]]}, "run_times": ["melt and quench of 2 cells with the learned potential PET-MAD, 64 runs (186 atoms): 2,482 to 6,458 s each on 4 vCPUs (AMD EPYC, Intel Xeon).", "r²SCAN relaxation, 127 runs (186 atoms): 178 to 1,046 s each on 16 vCPUs (AMD EPYC, Intel Xeon).", "HSE06 single point, 4 runs (186 atoms): 775 to 1,343 s each on 16 vCPUs (AMD EPYC, Intel Xeon)."]}